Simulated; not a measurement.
{"formula": "Ni3VO4(AsO4)", "space_group": "C2/m", "property": "magnetic ground state among collinear orders", "method": {"name": "r²SCAN+U (U = 2.4 eV on Ni and 1 eV on V)", "program": "dft", "known_error": "On oxides and halides with a U in our tests, it told rightly whether a magnet has a net moment or is an antiferromagnet in 158 of 184, missed measured ordered moments by 0.3 μB on average, and gave an order to 10 of 11 that really have none. Its competing phases and elements may have used any of our builds. Put on one zero, their energies agreed within 0.13 meV per atom in nine of ten, but about one magnetic run in fifty ended in another state."}, "notes": ["The moments are spins alone, and a site's is that within a sphere whose radius is about 0.4 of its atom's shortest bond.", "A label such as Ni1 counts that element's sites, in the structure's order.", "In our tests on oxides of divalent Mn or Ni, the gap in r²SCAN with a U was mostly too narrow, by up to 1.8 eV."], "caution": "Some of these results are doubtful; see the notes after them.", "structure": {"cell": {"a": 11.34, "b": 5.923, "c": 8.205, "beta": 89.98}, "sites": [["Ni", "2a", 0, 0, 0], ["Ni", "2d", 0, 0.5, 0.5], ["Ni", "8j", 0.1319, 0.2493, 0.7473], ["V", "4i", 0.377, 0, 0.8823], ["As", "4i", 0.1251, 0, 0.383], ["O", "4i", 0.0036, 0, 0.2509], ["O", "4i", 0.247, 0, 0.2647], ["O", "4i", 0.2493, 0, 0.771], ["O", "4i", 0.4987, 0, 0.2536], ["O", "8j", 0.1181, 0.2659, 0.9977], ["O", "8j", 0.1212, 0.2363, 0.4981]], "relaxed_in": "r²SCAN+U (U = 2.4 eV on Ni and 1 eV on V)", "starting_structure": "a calculated one from the Materials Project"}, "values": {"magnetic_order": "antiferromagnetic", "kind_of_order_is_decided_in_this_method": true, "net_moment_μB_per_formula_unit": 0.0, "site_moments_μB": {"Ni1": [1.7, -1.7], "Ni2": [1.7, -1.7], "Ni3": [1.69, -1.69], "O1": [0.08, -0.08], "O3": [0.06, -0.06], "O5": [0.04, -0.04], "O6": [0.05, -0.05, 0.0]}, "list_of_orders": [{"order": "the ground state's order (spins opposed in half of the Ni2–Ni3 pairs at 2.93 Å, none of the Ni1–Ni3 pairs at 2.95 Å and half of the Ni1–Ni2 pairs at 5.06 Å)", "energy_meV_per_magnetic_atom": -3.0}, {"order": "spins opposed in half of the Ni2–Ni3 pairs at 2.93 Å, half of the Ni1–Ni3 pairs at 2.95 Å and none of the Ni1–Ni2 pairs at 5.06 Å", "energy_meV_per_magnetic_atom": -1.7}, {"order": "spins opposed in none of the Ni2–Ni3 pairs at 2.93 Å, all of the Ni1–Ni3 pairs at 2.95 Å and all of the Ni1–Ni2 pairs at 5.06 Å", "energy_meV_per_magnetic_atom": -1.5}, {"order": "spins opposed in all of the Ni2–Ni3 pairs at 2.93 Å, half of the Ni1–Ni3 pairs at 2.95 Å and half of the Ni1–Ni2 pairs at 5.06 Å", "energy_meV_per_magnetic_atom": -0.4}, {"order": "parallel spins", "energy_meV_per_magnetic_atom": 0}]}, "ground_state": {"method": "r²SCAN+U", "program": "dft", "energy_above_hull_meV_per_atom": 0}, "notes_on_the_results": {"notes": ["By their coarse meshes of k-points, the list's energies can be several meV off.", "Spins are opposed in half of the Ni2–Ni3 pairs at 2.93 Å and in none of the Ni1–Ni3 pairs at 2.95 Å.", "This is the lowest state found from 22 collinear starts. The list's distances and energies, per Ni, are from rougher runs with fewer k-points, on the structure relaxed from parallel spins. With the full k-points, and relaxed only where that promised a gain, this state lies 3.0 meV per Ni below parallel spins. Relaxing this order promised next to no gain, so its structure is the one to which the parallel start relaxed. The list leaves out further states, from −1.4 up."]}}